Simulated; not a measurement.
{"formula": "Cs2Na2P2Se6", "space_group": "C2/m", "property": "relaxed structure and formation energy", "method": {"name": "r²SCAN+rVV10", "program": "dft"}, "notes": ["A learned potential took the relaxation's first steps, and DFT finished it. No distortion of lower symmetry was looked for, except any that an order of spins or orbitals brings, so the crystal may be unstable against one.", "The hull is built from a list of measured and predicted phases of these elements, in the same method. Most of those were relaxed by a learned potential and then loosely by DFT, which in a few left the potential's cell as it was.", "A label such as Se1 counts that element's sites, in the structure's order.", "The formation energy is relative to bcc Cs, bcc Na, black P (measured enthalpies usually start from red P or else from white P, which lies higher) and trigonal Se.", "Our list of phases has no other structure of this formula, so none was compared.", "The gap in r²SCAN+rVV10 is typically 20 to 30% too narrow, by our tests."], "structure": {"cell": {"a": 12.949, "b": 7.648, "c": 8.045, "beta": 98.67}, "sites": [["Cs", "4i", 0.1584, 0, 0.3628], ["Na", "4g", 0, 0.2933, 0], ["P", "4i", 0.4816, 0, 0.3559], ["Se", "4i", 0.3683, 0, 0.7404], ["Se", "8j", 0.1062, 0.2601, 0.7158]], "relaxed_in": "r²SCAN+rVV10", "before_relaxation": {"source": "a calculated one from the Alexandria database", "space_group": "C2/m", "cell": {"a": 13.371, "b": 7.95, "c": 8.236, "beta": 96.21}, "sites": [["Cs", "4i", 0.163, 0, 0.3708], ["Na", "4g", 0, 0.3004, 0], ["P", "4i", 0.4834, 0, 0.3584], ["Se", "4i", 0.3707, 0, 0.7466], ["Se", "8j", 0.1016, 0.2674, 0.7092]]}}, "values": {"formation_energy_eV_per_atom": -0.88, "energy_above_hull_meV_per_atom": 50, "cohesive_energy_eV_per_atom": 3.14, "band_gap_eV": 1.71, "gap_is_direct": false, "least_direct_gap_eV": 1.75, "density_g_per_cm3": 3.57, "volume_Å3_per_atom": 32.82, "magnetic_order": "none", "dimensions_of_bonding": 3, "is_polar": false, "nearest_neighbours_Å": {"P–Se": 2.19, "Na–Se": 2.85, "Cs–Se": 3.61}, "neighbours": {"Cs": "9 Se at 3.61 to 3.93 Å", "Na": "4 Se (2 at 2.85 and 2 at 2.95 Å) [NaSe₄, with angles of 77, 109, 115 and 170°]", "P": "3 Se (2 at 2.19 and 1 at 2.20 Å) and 1 P at 2.30 Å", "Se1": "1 P at 2.20 Å, 2 Na at 2.95 Å and 3 Cs (1 at 3.76 and 2 at 3.92 Å)", "Se2": "1 P at 2.19 Å, 1 Na at 2.85 Å and 3 Cs (1 at 3.61, 1 at 3.69 and 1 at 3.93 Å)"}, "shortest_distances_of_other_pairs_Å": {"Na–Na": 3.16, "Cs–Na": 3.99, "Cs–P": 4.19}, "lowest_mixture_of_other_formulas": [{"formula": "Cs4P2Se6", "space_group": "P2_1/c", "share_of_atoms": 0.5, "formation_energy_eV_per_atom": -1.017, "structure_is_from": "OQMD"}, {"formula": "Na4P2Se6", "space_group": "C2/m", "share_of_atoms": 0.5, "formation_energy_eV_per_atom": -0.842, "structure_is_by_analogy": true}], "energy_above_that_mixture_meV_per_atom": 50}, "notes_on_the_results": {"notes": ["Through its 4 Se, Na shares edges with 1 Na and 2 P. Through its 3 Se, P shares edges with 2 Na. That count leaves out Cs.", "No moments survive from a start with parallel spins.", "The band gap is indirect, from Γ to the zone-boundary point k = (0, 0, 0.5). The least direct gap lies at the zone-boundary point k = (0, 0, 0.5). Here k is in the reciprocal axes of the conventional cell."], "on_the_method": {"known_error": "On compounds with a large volume per atom in our tests, it missed measured formation enthalpies by 0.06 eV per atom and volumes by 1.7% on average. Its competing phases and elements may have used any of our builds. Put on one zero, their energies agreed within 0.13 meV per atom in nine of ten, but about one magnetic run in fifty ended in another state."}}, "run_times": {"relaxation_and_ground_state": ["The learned potential PET-MAD, first guess at the structure, which DFT may not use (12 atoms): 9 s on 4 vCPUs (Intel Xeon).", "r²SCAN+rVV10 single point (12 atoms, 24 k-points, spin-polarised): 36 s on 4 vCPUs (Intel Xeon).", "r²SCAN+rVV10 single point (12 atoms, 100 k-points): 9 s on 16 vCPUs (Intel Xeon).", "r²SCAN+rVV10 relaxation (12 atoms, 24 k-points, 8 steps): 13 s on 16 vCPUs (Intel Xeon).", "r²SCAN+rVV10 single point with band energies (12 atoms, 24 k-points, bands at 47 k-points): 11 s on 16 vCPUs (Intel Xeon).", "r²SCAN+rVV10 single point with band energies (12 atoms, 24 k-points, bands at 10 k-points): 20 s on 4 vCPUs (Intel Xeon).", "Together these used 13 vCPU-minutes."]}}